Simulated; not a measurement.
{"formula": "Mg2Pt3In", "space_group": "Cmmm", "property": "relaxed structure and formation energy", "method": {"name": "r²SCAN", "program": "our DFT code", "known_error": "On alloys and other crystals with few anions or none in our tests, it missed measured formation enthalpies by 0.05 eV per atom and volumes by 1.5% on average. Its competing phases and elements may have used any of our builds. Put on one zero, their energies agreed within 0.13 meV per atom in nine of ten, but about one magnetic run in fifty ended in another state."}, "notes": ["A learned potential took the relaxation's first steps, and DFT finished it. No distortion of lower symmetry was looked for, except any that an order of spins or orbitals brings, so the crystal may be unstable against one.", "The values with spin–orbit coupling rest on a further run, with no atom moved. All the others leave it out. In our tests on six compounds, our DFT code and VASP differed by 0.01 eV per atom on average in the coupling's effect on the formation energy.", "The hull is built from a list of measured and predicted phases of these elements, in the same method. Most of those were relaxed by a learned potential and then loosely by DFT, which in a few left the potential's cell as it was.", "In our tests the cohesive energies of 22 transition metals missed by 0.4 eV per atom on average, and a compound carries its elements' errors in proportion.", "The states at the Fermi level are averaged over about 0.1 eV.", "A label such as Pt1 counts that element's sites, in the structure's order.", "The formation energy is relative to hcp Mg, fcc Pt and tetragonal In.", "Our list of phases has no other structure of this formula, so none was compared."], "structure": {"cell": {"a": 4.18, "b": 12.57, "c": 3.693}, "sites": [["Mg", "4i", 0, 0.3312, 0], ["Pt", "2c", 0.5, 0, 0.5], ["Pt", "4j", 0, 0.169, 0.5], ["In", "2a", 0, 0, 0]], "relaxed_in": "r²SCAN", "before_relaxation": {"source": "a calculated one from the Alexandria database", "space_group": "Cmmm", "cell": {"a": 4.213, "b": 12.665, "c": 3.73}, "sites": [["Mg", "4i", 0, 0.3312, 0], ["Pt", "2c", 0.5, 0, 0.5], ["Pt", "4j", 0, 0.1693, 0.5], ["In", "2a", 0, 0, 0]]}}, "values": {"formation_energy_eV_per_atom": -0.809, "energy_above_hull_meV_per_atom": 7, "cohesive_energy_eV_per_atom": 4.62, "band_gap_eV": 0.0, "states_at_fermi_level_per_eV_per_atom": 0.2, "unenhanced_sommerfeld_coefficient_mJ_per_K2_per_mol_of_atoms": 0.46, "density_g_per_cm3": 12.81, "volume_Å3_per_atom": 16.17, "magnetic_order": "none", "formation_energy_with_spin_orbit_eV_per_atom": -0.773, "band_gap_with_spin_orbit_eV": 0.0, "states_at_fermi_level_with_spin_orbit_per_eV_per_atom": 0.2, "dimensions_of_bonding": 3, "is_polar": false, "nearest_neighbours_Å": {"Mg–Pt": 2.75, "Pt–In": 2.79}, "neighbours": {"Mg": "8 Pt (2 at 2.75, 4 at 2.79 and 2 at 2.81 Å), 2 Mg at 2.92 Å and 2 In at 2.98 Å [cuboctahedron]", "Pt1": "4 In at 2.79 Å, 4 Mg at 2.81 Å and 4 Pt at 2.98 Å [cuboctahedron]", "Pt2": "6 Mg (2 at 2.75 and 4 at 2.79 Å), 2 In at 2.81 Å and 4 Pt (2 at 2.92 and 2 at 2.98 Å) [cuboctahedron]", "In": "8 Pt (4 at 2.79 and 4 at 2.81 Å) and 4 Mg at 2.98 Å [cuboctahedron]"}, "shortest_distances_of_other_pairs_Å": {"In–In": 3.69}, "lowest_mixture_of_other_formulas": [{"formula": "MgPt", "space_group": "P4/mmm", "share_of_atoms": 0.667, "formation_energy_eV_per_atom": -0.912, "structure_is_by_analogy": true}, {"formula": "PtIn", "space_group": "P6_3/mmc", "share_of_atoms": 0.333, "formation_energy_eV_per_atom": -0.626, "structure_is_from": "OQMD"}], "energy_above_that_mixture_meV_per_atom": 7}, "notes_on_the_results": {"notes": ["The relaxed crystal is itself among the listed phases, one from Alexandria.", "No lower state came from starting with parallel spins."]}, "run_times": {"relaxation_and_ground_state": ["The learned potential PET-MAD, first guess at the structure, which DFT may not use (6 atoms): 9 s on 4 vCPUs (Intel Xeon).", "Our DFT code, r²SCAN single point, 5 runs (6 atoms): from 7 s (336 k-points, light settings) to 16 s (864 k-points) on 4 vCPUs (AMD EPYC), summing to 53 s.", "Our DFT code, r²SCAN relaxation (6 atoms, 378 k-points, 5 steps): 19 s on 4 vCPUs (AMD EPYC).", "Our DFT code, r²SCAN relaxation (6 atoms, 864 k-points, 4 steps): 10 s on 16 vCPUs (AMD EPYC).", "Our DFT code, r²SCAN single point with band energies (6 atoms, 448 k-points, bands at 358 k-points): 8 s on 16 vCPUs (AMD EPYC).", "Our DFT code, r²SCAN single point with density of states (6 atoms, 192 k-points, 1,536-point k-mesh for the density of states): 13 s on 4 vCPUs (AMD EPYC).", "Our DFT code, r²SCAN+SOC single point with density of states (6 atoms, 192 k-points, 1,536-point k-mesh for the density of states): 22 s on 16 vCPUs (AMD EPYC).", "Together these used 17 vCPU-minutes."]}}